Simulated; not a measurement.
{"film": "amorphous SiBCN with 8% H", "guest": "Ag", "charge": "+1", "method": "Plane-wave PAW DFT in our DFT code, at Γ, in fixed periodic cells with one added atom of the guest. Many starts were proposed by a learned potential, and r²SCAN found every structure here, with a cutoff of 330 eV, coarse grids and a held total spin. Energies are single points at those structures, with a free spin and the program's search for lower electronic states, in r²SCAN, r²SCAN+rVV10 and PBEsol at 570 eV, and in HSE06 and DD-PBE0 at 510 eV. (The cutoffs are smooth, and the program's warnings quote their upper ends, 10% higher.) Another method may prefer another site, spin or path than r²SCAN's. DD-PBE0 is PBE0 with 1/ε∞ of exact exchange, here 0.27. A full shell with a wide gap was tested for a magnetic state only in r²SCAN. There is no spin–orbit coupling, and no thermal or zero-point term. A cell's highest filled and lowest empty Kohn–Sham levels are given where they lie at the guest, shifted for its images, which can put them outside the gap.", "cells": "The film is modelled by 5 periodic cells, with no surface, which were chosen from 12 for a low energy and a wide gap. Each was built from chosen groups, with no dangling bond, by Wooten, Winer and Weaire's bond switching on our own rough springs, at a chosen 2.3 g/cm³, so its chemistry is assumed, and a deposited film has more defects. The learned potential PET-MAD-S 1.6 then relaxed each, with or without a brief anneal, and kept whichever of 20 or more local disturbances lowered it, and r²SCAN+rVV10 relaxed it to zero stress. This record uses 3 of them. Once relaxed, the first has a threefold Si, a twofold B and two threefold C, and the second a twofold N.", "check_against_measurements": "This film and charge haven't been checked. In the method's main check, which it missed, singly charged ions' barriers in SiO₂ and As₂Se₃ were about a quarter too low. Six looser comparisons were from 56% too low to 31% too high, and four disputed or doubtful measurements were missed by factors of 2 to 9.", "known_errors": "Cells' barriers scatter by a median 21% of their mean. A missed chain leaves a barrier too high, and a missed site too low. Searched twice as hard from another seed, 11 barriers under 2.8 eV moved by a mean of 7% (37% at worst). Higher ones are usually too high: 11 moved by a mean of 12% (39% at worst), mostly downwards. The RPA, at r²SCAN's structures, differed from 113 full shells' barriers by a mean of 4%, and VASP's r²SCAN from 14 barriers by 1%. In cells four times as large, 9 barriers at charge +1 moved by a mean of 1.4%, and 3 other saddles weren't found again. Real films have rarer and deeper traps, and other defects, than a few small cells do.", "film_alone": {"atoms_in_a_cell": {"Si": 28, "B": 24, "N": 54, "C": 8, "H": 10}, "density_g_per_cm3": 2.4, "r²SCAN_permittivity_at_Γ_as_a_median_of_three_cells": {"static": 6.78, "optical": 3.76}, "gap_at_Γ_eV": {"r²SCAN": 2.57, "r²SCAN+rVV10": 2.55, "PBEsol": 2.1, "HSE06": 3.32, "DD-PBE0": 4.23}, "flaws_summed_over_these_cells": {"Si with 3 bonds": 1, "Si with 5 bonds": 1, "B with 2 bonds": 1, "N with 4 bonds": 4, "C with 3 bonds": 2, "N with 2 bonds": 1, "B with 4 bonds": 2}}, "definitions": "A cell's barrier is the highest top on the lowest chain of hops found that takes the guest from its lowest site to a site at least 10 Å away, and counts from the lowest site. The search, in r²SCAN, pulled the guest from the low sites in many directions, ran elastic bands between some of them, converged the saddles that mattered, and relaxed to both sides of each. The other methods were run only at the first site and r²SCAN's one or two highest tops, so they can miss their own highest. It's that atom's own barrier, with no field and no other defect. The charge is the whole cell's, and the barrier has no correction for its images. The film's strain energy is that of its atoms as they stand, with the guest taken away, over the untouched film. Its lasting change compares the last site with the first, each emptied and relaxed. Two of the film's atoms count as bonded up to 0.33 Å over their covalent radii's sum, unless both are Si, Ge, B or P and they share two or more N, O or C neighbours. A bond is listed as broken or made only if their distance also changes by over 0.5 Å, and a metal's contacts with metals, Si or Ge aren't listed.", "this_charge's_mean_energy_over_the_stablest_at_mid-gap_eV": {"r²SCAN": 0.46, "HSE06": 0.0}, "methods_spread_percent_of_r²SCAN's": 6, "methods_agree_on_the_cells'_order": false, "by_cell": {"cell 1": {"search": "170 pulls and 5 bands met 37 sites and 14 converged saddles, in 6,854 force calls, of which the last 3,630 gained little or nothing.", "r²SCAN": {"lowest_site": {"film's_bonds_changed": {"made": {"B–N": 1}}, "neighbours_Å": "C 2.20, N 2.31, H 2.33, Si 3.09", "guest's_Bader_charge_e": 0.44, "cell's_moment_μB": 0, "film's_strain_energy_eV": 0.44, "atoms_within_3.6_Å_of_the_guest_xyz": "C 1.84 -1.10 0.51; N -2.22 0.60 0.14; H -2.29 -0.31 -0.29; B 2.70 -0.75 -0.68; N 0.76 0.28 2.79; Si 2.32 -0.09 2.00; Si -0.40 -1.03 2.89; N -1.96 -0.87 2.25; B -2.65 1.68 -0.71; N 2.49 -0.74 -2.12; Si 1.46 -2.78 1.22; Si -2.82 0.50 1.81; N 2.46 2.01 -1.52; N 0.24 -2.57 2.42; N -2.36 1.57 -2.17"}, "highest_top": {"distance_from_the_lowest_site_Å": 6.2, "film's_bonds_changed_since_then": "none", "neighbours_Å": "N 2.34", "guest's_Bader_charge_e": 0.64, "cell's_moment_μB": 0, "lowest_empty_level": {"over_the_film's_valence_edge_eV": 0.99, "share_on_the_guest": 0.51}, "film's_strain_energy_eV": 0.48, "atoms_within_3.6_Å_of_the_guest_xyz": "N 0.43 1.20 -1.96; H -0.46 1.12 -2.44; H -0.86 0.25 2.64; Si 0.57 2.72 -1.00; N -0.67 2.89 0.19; N 1.93 2.30 0.00; B 1.51 0.40 -2.64; N -1.42 1.08 2.56; H 2.41 -1.53 1.45; Si -0.64 2.47 1.93; H -0.03 -0.74 -3.30; N 2.75 -1.94 0.57; N -3.27 -1.20 -0.12; C 1.11 2.28 2.41"}, "hops": [{"top_eV": 1.59, "neighbours_at_the_top_Å": "N 2.45, N 2.60, N 2.76", "next_site_eV": 0.91, "neighbours_there_Å": "N 2.21, N 2.26, B 2.49, Si 2.95", "guest_moves_Å": 4.9, "film's_largest_move_Å": 1.3}, {"top_eV": 1.68, "neighbours_at_the_top_Å": "N 2.34", "next_site_eV": 0.92, "neighbours_there_Å": "N 2.33, N 2.37, N 2.73", "guest_moves_Å": 3.3, "film's_largest_move_Å": 1.3, "lesser_sites_passed": 1}, {"top_eV": 1.33, "neighbours_at_the_top_Å": "H 2.33, N 2.43, N 2.62", "next_site_eV": 0.0, "neighbours_there_Å": "C 2.20, N 2.31, H 2.33, Si 3.09", "guest_moves_Å": 5.6, "film's_largest_move_Å": 0.7, "lesser_sites_passed": 1}], "film's_bonds_changed_at_the_end": "none", "lasting_change_in_the_film_eV": 0.0}}, "cell 2": {"search": "229 pulls and 7 bands met 79 sites and 17 converged saddles, in 9,342 force calls, of which the last 4,225 gained little or nothing.", "r²SCAN": {"lowest_site": {"film's_bonds_changed": {"broken": {"Si–N": 1, "B–C": 2, "B–N": 1}, "made": {"B–N": 4}}, "neighbours_Å": "C 2.23, N 2.39", "guest's_Bader_charge_e": 0.49, "cell's_moment_μB": 0, "film's_strain_energy_eV": -1.77, "atoms_within_3.6_Å_of_the_guest_xyz": "C -0.72 -1.72 1.22; N 0.20 2.35 -0.39; B -2.13 -1.24 1.28; H 1.07 2.71 0.01; N 1.92 -0.89 2.08; B -2.39 1.20 -1.33; Si 0.36 -1.36 2.64; Si -1.17 2.77 0.65; N -2.76 -0.14 -1.74; N -1.17 2.11 2.26; C -2.71 1.91 0.09; B 2.51 -1.87 1.17; H 2.81 0.08 -1.87; N 3.32 0.16 -1.00; N -1.71 2.16 -2.22; N -2.64 -0.38 2.33"}, "highest_top": {"distance_from_the_lowest_site_Å": 9.9, "film's_bonds_changed_since_then": {"broken": {"Si–N": 1}, "made": {"B–C": 1}}, "neighbours_Å": "N 2.11, N 2.26, Si 2.59, N 2.60", "guest's_Bader_charge_e": 0.52, "cell's_moment_μB": 0, "lowest_empty_level": {"over_the_film's_valence_edge_eV": 1.64, "share_on_the_guest": 0.19}, "film's_strain_energy_eV": -0.17, "atoms_within_3.6_Å_of_the_guest_xyz": "N 1.57 1.02 0.97; N -1.97 0.80 -0.77; H -2.18 -0.15 -1.08; Si 2.01 0.12 -1.63; N 1.32 -1.44 -1.71; B 0.77 1.40 2.09; N -0.29 -2.32 1.70; H 0.63 -1.64 -2.43; N 0.56 0.29 3.12; B 0.35 -3.32 0.83; Si -3.27 1.31 0.32; N 3.46 0.12 -0.84"}, "hops": [{"top_eV": 1.4, "neighbours_at_the_top_Å": "N 2.29", "next_site_eV": 0.56, "neighbours_there_Å": "N 2.31, N 2.31, Si 3.12", "guest_moves_Å": 4.1, "film's_largest_move_Å": 1.4, "lesser_sites_passed": 5}, {"top_eV": 1.22, "neighbours_at_the_top_Å": "N 2.50, N 2.71, N 2.74", "next_site_eV": 0.45, "neighbours_there_Å": "N 2.41, N 2.51, N 2.59", "guest_moves_Å": 5.9, "film's_largest_move_Å": 0.8, "lesser_sites_passed": 4}, {"top_eV": 1.34, "neighbours_at_the_top_Å": "N 2.50, N 2.70, N 2.74", "next_site_eV": 0.66, "neighbours_there_Å": "N 2.29, N 2.29, Si 3.14", "guest_moves_Å": 5.9, "film's_largest_move_Å": 0.7, "lesser_sites_passed": 2}, {"top_eV": 1.09, "neighbours_at_the_top_Å": "N 2.36, B 2.53, N 2.58", "next_site_eV": 0.63, "neighbours_there_Å": "N 2.12, N 2.12, B 2.80", "guest_moves_Å": 5.5, "film's_largest_move_Å": 1.9, "lesser_sites_passed": 3}, {"top_eV": 1.46, "neighbours_at_the_top_Å": "H 2.10, N 2.13, N 2.46", "next_site_eV": 0.54, "neighbours_there_Å": "N 2.35, N 2.36, N 2.54, N 2.67, N 2.74", "guest_moves_Å": 1.1, "film's_largest_move_Å": 2.4, "lesser_sites_passed": 2}, {"neighbours_at_the_top_Å": "N 2.11, N 2.26, Si 2.59, N 2.60", "next_site_eV": 1.05, "neighbours_there_Å": "N 2.21, H 2.28, N 2.59, N 2.61, B 2.73", "guest_moves_Å": 4.8, "film's_largest_move_Å": 0.8}], "film's_bonds_changed_at_the_end": {"made": {"B–C": 1}}, "lasting_change_in_the_film_eV": 0.18}}, "cell 3": {"search": "137 pulls and 7 bands met 33 sites and 17 converged saddles, in 4,771 force calls, of which the last 3,649 gained little or nothing.", "r²SCAN": {"lowest_site": {"film's_bonds_changed": {"broken": {"Si–N": 1}, "made": {"Si–N": 1, "B–N": 1}}, "neighbours_Å": "N 2.30, N 2.37, B 2.48, N 2.55, N 2.63, Si 2.78", "guest's_Bader_charge_e": 0.57, "cell's_moment_μB": 0, "film's_strain_energy_eV": 0.35, "atoms_within_3.6_Å_of_the_guest_xyz": "N 0.34 -1.79 1.40; N -0.90 1.68 1.41; B 2.46 0.29 0.18; N 2.08 1.23 -0.81; N -0.69 2.35 -0.94; N 2.51 -1.10 -0.25; N -1.51 -0.39 -2.29; Si -0.85 1.25 -2.33; B -1.54 2.36 0.29; B -0.84 -2.63 1.28; Si 1.92 -2.46 0.59; Si 0.24 -1.06 3.05; N -2.22 -2.21 0.97; B -1.40 1.39 2.74; Si 0.53 2.80 1.97; H -3.50 0.04 0.03; Si -0.74 -1.78 -2.93; N -0.60 0.41 3.46; N -3.41 0.52 -0.86; B 2.67 2.38 0.21"}, "highest_top": {"distance_from_the_lowest_site_Å": 11.2, "film's_bonds_changed_since_then": "none", "neighbours_Å": "H 2.32, N 2.54, B 2.58", "guest's_Bader_charge_e": 0.62, "cell's_moment_μB": 0, "film's_strain_energy_eV": 1.14, "atoms_within_3.6_Å_of_the_guest_xyz": "H -0.27 1.53 -1.72; N -0.52 2.13 -0.93; N 2.01 -0.13 1.54; B 1.62 -1.54 1.28; N 1.91 -0.65 -2.01; C 2.42 1.59 -0.94; B 2.98 0.53 0.42; Si 1.14 2.85 -0.69; N 0.72 -2.24 2.15; H 0.20 -1.70 2.83; N 2.23 -2.43 0.31; N -2.08 -1.99 -1.79; H -1.73 0.87 -2.84; B 2.77 0.54 -1.98; B 1.14 -0.76 -3.22"}, "hops": [{"top_eV": 1.0, "neighbours_at_the_top_Å": "N 2.17, Si 2.42, N 2.72, B 2.72, N 2.73, C 2.77", "next_site_eV": 0.48, "neighbours_there_Å": "H 2.33, N 2.42, N 2.60, N 2.72", "guest_moves_Å": 4.5, "film's_largest_move_Å": 0.8, "lesser_sites_passed": 1}, {"top_eV": 0.93, "neighbours_at_the_top_Å": "N 2.46, N 2.64, N 2.65", "next_site_eV": 0.73, "neighbours_there_Å": "N 2.29, N 2.33", "guest_moves_Å": 4.8, "film's_largest_move_Å": 0.8, "lesser_sites_passed": 1}, {"top_eV": 1.05, "neighbours_at_the_top_Å": "H 2.32, N 2.54, B 2.58", "next_site_eV": 0.12, "neighbours_there_Å": "N 2.38, N 2.54, B 2.61, N 2.61", "guest_moves_Å": 4.1, "film's_largest_move_Å": 1.0}], "film's_bonds_changed_at_the_end": "none", "lasting_change_in_the_film_eV": 0.0}}}, "doubts": ["Some of these results are doubtful; see the notes after them."], "notes_on_the_results": {"doubts": ["At the lowest site in cell 1, the guest binds to or undoes a flaw of the cell's own (B with 2 bonds, C with 3 bonds), which may hold some of the charge, and may be rarer in a real film.", "At the lowest site in cell 2, the guest binds to or undoes a flaw of the cell's own (N with 2 bonds), which may hold some of the charge, and may be rarer in a real film."]}, "run_times": ["further relaxations at one charge, in r²SCAN at the searches' cutoff, in our DFT code, 3 runs (125 atoms): 65 to 73 s each on one H100.", "a stretch of the search for hops, in r²SCAN at the searches' cutoff, in our DFT code, 3 runs (125 atoms): 527 to 1,050 s each on one H100.", "single points in r²SCAN, with the search for lower states, in our DFT code, 10 runs (124 to 125 atoms): 72 to 465 s each on 8 vCPUs (AMD EPYC 9755).", "single points in r²SCAN, then r²SCAN+rVV10, then PBEsol, with the search for lower states, in our DFT code, 8 runs (125 atoms): 107 to 210 s each on 8 vCPUs (AMD EPYC 9755).", "single points in HSE06, then DD-PBE0, with the search for lower states, in our DFT code, 8 runs (125 atoms): 15 to 29 s each on one H100.", "relaxations of the film with the guest taken out, in r²SCAN at the searches' cutoff, in our DFT code, 3 runs (124 atoms): 154 to 334 s each on 4 vCPUs (AMD EPYC 9755)."]}